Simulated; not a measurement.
{"formula": "Y2MgNi4Ga3", "space_group": "P-4m2", "property": "relaxed structure and formation energy", "method": {"name": "r²SCAN", "program": "dft", "known_error": "On magnetic metals in our tests, it missed measured formation enthalpies by 0.08 eV per atom and volumes by 2% on average. Its competing phases and elements may have used any of our builds. Put on one zero, their energies agreed within 0.13 meV per atom in nine of ten, but about one magnetic run in fifty ended in another state."}, "notes": ["A learned potential took the relaxation's first steps, and DFT finished it. No distortion of lower symmetry was looked for, except any that an order of spins or orbitals brings, so the crystal may be unstable against one.", "The hull is built from a list of measured and predicted phases of these elements, in the same method. Most of those were relaxed by a learned potential and then loosely by DFT, which in a few left the potential's cell as it was.", "In our tests the cohesive energies of 22 transition metals missed by 0.4 eV per atom on average, and a compound carries its elements' errors in proportion.", "The states at the Fermi level are averaged over about 0.1 eV.", "A label such as Ni1 counts that element's sites, in the structure's order.", "Our list of phases has no other structure of this formula, so none was compared."], "caution": "Some of these results are doubtful; see the notes after them.", "values": {"formation_energy_eV_per_atom": -0.5, "energy_above_hull_meV_per_atom": 50, "cohesive_energy_eV_per_atom": 4.21, "band_gap_eV": 0.0, "states_at_fermi_level_per_eV_per_atom": 0.59, "unenhanced_sommerfeld_coefficient_mJ_per_K2_per_mol_of_atoms": 1.39, "density_g_per_cm3": 6.52, "volume_Å3_per_atom": 16.45, "magnetic_order": "antiferromagnetic", "kind_of_order_is_decided_in_this_method": false, "net_moment_μB_per_formula_unit": 0.0, "dimensions_of_bonding": 3, "is_polar": false, "nearest_neighbours_Å": {"Ni–Ga": 2.37, "Mg–Ni": 2.52, "Y–Ni": 3.04}, "neighbours": {"Y": "8 Ni (4 at 3.04 and 4 at 3.20 Å), 6 Ga (4 at 3.06 and 2 at 3.35 Å) and 2 Mg at 3.35 Å", "Mg": "4 Ni at 2.52 Å, 4 Ga at 2.81 Å and 4 Y at 3.35 Å [distorted cuboctahedron]", "Ni1 and Ni2": "4 Ga at 2.37 Å, 4 Ni at 2.81 Å and 4 Y at 3.20 Å [distorted cuboctahedron]", "Ni3": "3 Ga (1 at 2.37 and 2 at 2.52 Å), 2 Mg at 2.52 Å and 4 Y at 3.04 Å", "Ga1": "4 Ni at 2.52 Å, 4 Mg at 2.81 Å and 4 Y at 3.35 Å [distorted cuboctahedron]", "Ga2": "5 Ni at 2.37 Å and 4 Y at 3.06 Å"}, "shortest_distances_of_other_pairs_Å": {"Ga–Ga": 3.81, "Y–Y": 3.98, "Mg–Mg": 3.98}, "lowest_mixture_of_other_formulas": [{"formula": "YNiGa", "space_group": "Pnma", "share_of_atoms": 0.45, "formation_energy_eV_per_atom": -0.658, "structure_is_from": "the Materials Project"}, {"formula": "Mg2Ni3Ga", "space_group": "R-3m", "share_of_atoms": 0.3, "formation_energy_eV_per_atom": -0.326, "structure_is_from": "OQMD"}, {"formula": "YNi3Ga2", "space_group": "P-62m", "share_of_atoms": 0.15, "formation_energy_eV_per_atom": -0.566, "structure_is_by_analogy": true}, {"formula": "YNiGa2", "space_group": "Cmmm", "share_of_atoms": 0.1, "formation_energy_eV_per_atom": -0.708, "structure_is_by_analogy": true}], "energy_above_that_mixture_meV_per_atom": 50}, "structure": {"cell": {"a": 3.976, "c": 10.405}, "sites": [["Y", "2g", 0, 0.5, 0.2593], ["Mg", "1a", 0, 0, 0], ["Ni", "1c", 0.5, 0.5, 0.5], ["Ni", "1d", 0, 0, 0.5], ["Ni", "2g", 0, 0.5, 0.8514], ["Ga", "1b", 0.5, 0.5, 0], ["Ga", "2g", 0, 0.5, 0.6239]], "relaxed_in": "r²SCAN", "before_relaxation": {"source": "a calculated one from the Alexandria database", "space_group": "P-4m2", "cell": {"a": 4.024, "c": 10.428}, "sites": [["Y", "2g", 0, 0.5, 0.261], ["Mg", "1a", 0, 0, 0], ["Ni", "1c", 0.5, 0.5, 0.5], ["Ni", "1d", 0, 0, 0.5], ["Ni", "2g", 0, 0.5, 0.8523], ["Ga", "1b", 0.5, 0.5, 0], ["Ga", "2g", 0, 0.5, 0.6244]]}}, "notes_on_the_results": {"notes": ["The formation energy is relative to hcp Y (ferromagnetic in r²SCAN, unlike the real metal; the moments lower that metal by about 40 meV per Y atom), hcp Mg, ferromagnetic fcc Ni and α-Ga.", "The YNi₃Ga₂ in the mixture lies 14 meV per atom below a measured form, which is in space group P6/mmm (COD 1523637).", "The YNiGa₂ in the mixture lies 14 meV per atom below a measured form, which is in space group Cmcm (COD 1523101).", "The magnetic order is undecided, since the lowest states are too close to rank with confidence. DFT often gives a metal weak moments that the real one lacks, so this one's may not be real."]}, "run_times": {"relaxation_and_ground_state": ["The learned potential PET-OMat, first guess at the structure, which DFT may not use (10 atoms): 9 s on 4 vCPUs (Intel Xeon).", "r²SCAN single point, 8 runs: from 13 s (10 atoms, 196 k-points, light settings) to 82 s (20 atoms, 98 k-points, spin-polarised, light settings) on 4 vCPUs (AMD EPYC), summing to 4.9 min.", "r²SCAN single point, 8 runs (spin-polarised): from 17 s (10 atoms, 588 k-points) to 67 s (20 atoms, 128 k-points, light settings) on 16 vCPUs (AMD EPYC), summing to 4.4 min.", "r²SCAN relaxation (10 atoms, 256 k-points, spin-polarised, 8 steps): 33 s on 16 vCPUs (AMD EPYC).", "r²SCAN single point with band energies (20 atoms, 324 k-points, bands at 96 k-points, spin-polarised): 85 s on 16 vCPUs (AMD EPYC).", "Together these used 2.0 vCPU-hours."]}}